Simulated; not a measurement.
{"formula": "GdYAgIn", "space_group": "F-43m", "property": "band gap", "method": {"name": "HSE06, without phonons or spin–orbit coupling", "program": "dft", "known_error": "In our tests HSE06 closed several narrow gaps, of up to 0.3 eV, and an optical one of 0.75 eV. A zero can also be false where the real crystal has a lower symmetry."}, "notes": ["The remaining notes are on the crystal's structure and ground state.", "r²SCAN can choose the wrong magnetic order in a metal."], "caution": "The crystal's structure or ground state is in some doubt; see the notes after the results.", "structure": {"cell": {"a": 7.442}, "sites": [["Gd", "4a", 0, 0, 0], ["Y", "4b", 0.5, 0.5, 0.5], ["Ag", "4c", 0.25, 0.25, 0.25], ["In", "4d", 0.75, 0.75, 0.75]], "relaxed_in": "r²SCAN", "starting_structure": "a calculated one from the Alexandria database"}, "values": {"band_gap_eV": 0.0}, "ground_state": {"method": "r²SCAN", "program": "dft", "energy_above_hull_meV_per_atom": 5, "band_gap_eV": 0.0, "magnetic_order": "antiferromagnetic"}, "notes_on_the_results": {"notes": ["The remaining notes are on the crystal's structure and ground state.", "In its magnetic order, a distortion strains the crystal by up to 0.9%, which is averaged out in the structure that is given."]}, "run_times": {"this_property": ["HSE06 single point with band energies, 2 runs (8 atoms, 72 k-points, bands at 8 k-points, spin-polarised): 2.7 to 5.1 min each on 16 vCPUs.", "PBEsol+U single point, 2 runs (8 atoms, 18 k-points, spin-polarised): 8 to 9 s each on 4 vCPUs (Intel Xeon).", "PBEsol+U search for the lowest filling of the orbitals (8 atoms, 18 k-points, spin-polarised, light settings): 12 s on 4 vCPUs (Intel Xeon).", "Together these used 2.1 vCPU-hours."]}}